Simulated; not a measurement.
{"formula": "Li2ZnGe", "space_group": "F-43m", "property": "relaxed structure and ground state", "method": {"name": "B3LYP", "program": "dft", "in_general": "The crystal is relaxed with density functional theory in a plane-wave PAW code, using B3LYP, a hybrid functional that was fitted to molecules, with a fifth of exact exchange, with spin. DFT starts from a learned potential's guess (PET-MAD or PET-OMat) where that lies near the starting structure, and from the starting structure too where the guess goes far. A few collinear magnetic orders are tried wherever a moment survives, and the relaxation keeps the starting symmetry unless such an order lowers it. All this is at 0 K, for perfectly ordered crystals, without zero-point energy, spin–orbit coupling, a Hubbard U or long-range dispersion forces. Here r²SCAN relaxes each crystal first and searches its magnetic orders. B3LYP then relaxes it again on a coarser k-mesh, and its energy is corrected to the usual mesh by the change that r²SCAN shows between the two. In HSE06, where we tested it, that leaves an error of about 2 meV per atom in an insulator, and up to 20 in a metal. Where both functionals give a crystal no moments and a gap of over 0.15 eV, and r²SCAN shows that the coarser mesh displaces its structure, that is corrected in the same way."}, "values": {"volume_Å3_per_atom": 14.84, "density_g_per_cm3": 4.25, "formation_energy_eV_per_atom": -0.38, "band_gap_eV": 0.84, "least_direct_gap_eV": 1.07, "magnetic_order": "none"}, "structure": {"cell": {"a": 6.192}, "sites": [["Li", "4a", 0, 0, 0], ["Li", "4c", 0.25, 0.25, 0.25], ["Zn", "4b", 0.5, 0.5, 0.5], ["Ge", "4d", 0.75, 0.75, 0.75]], "relaxed_in": "B3LYP", "starting_structure": "a measured one from the Crystallography Open Database", "before_relaxation": {"space_group": "F-43m", "cell": {"a": 6.114}, "sites": [["Li", "4a", 0, 0, 0], ["Li", "4c", 0.25, 0.25, 0.25], ["Zn", "4b", 0.5, 0.5, 0.5], ["Ge", "4d", 0.75, 0.75, 0.75]]}}, "measured": ["Measured at an unlisted temperature: a = 6.114 Å (Solid State Sciences 8, 208, 2006; COD 1528672). The relaxed volume is 3.9% larger."], "notes_on_the_results": {"notes": ["Relaxed Li₂ZnGe: space group F-43m, 4 atoms in the primitive cell, 14.84 Å³ per atom, 4.25 g/cm³", "Neighbours: Li1 has 4 Li at 2.68 Å, 4 Ge at 2.68 Å and 6 Zn at 3.10 Å. Li2 has 4 Zn at 2.68 Å, 4 Li at 2.68 Å and 6 Ge at 3.10 Å. Zn has 10 Li (4 at 2.68 and 6 at 3.10 Å) and 4 Ge at 2.68 Å. Ge has 4 Zn at 2.68 Å and 10 Li (4 at 2.68 and 6 at 3.10 Å).", "Formation energy: −0.380 eV per atom, from bcc Li (space group Im-3m), hcp Zn (space group P6_3/mmc) and Ge (space group Fd-3m).", "Magnetism: no moments.", "r²SCAN had relaxed the crystal to 14.18 Å³ per atom.", "Band gap (B3LYP): 0.84 eV, indirect, from a point near k = (0.11, 0.11, 0) to X. The least direct gap is 1.07 eV, at Γ. On this structure r²SCAN's gap is 0.25 eV, from Γ to X, and its least direct gap is 0.66 eV. Here k is in the reciprocal axes of the conventional cell."]}, "run_times": {"this_calculation": ["r²SCAN single point, 7 runs (4 atoms): from 2 s (6×6×6 k-mesh, light settings) to 3 s (5×5×5 k-mesh) on 4 vCPUs (AMD EPYC), summing to 20 s.", "r²SCAN relaxation (4 atoms, 7×7×7 k-mesh, 4 steps): 3 s on 4 vCPUs (AMD EPYC).", "B3LYP relaxation (4 atoms, 5×5×5 k-mesh, 5 steps): 10 s on 16 vCPUs (Intel Xeon).", "r²SCAN single point with band energies, 3 runs (4 atoms, 7×7×7 k-mesh): from 3 s (bands at 12 k-points) to 4 s (bands at 72 k-points) on 4 vCPUs (AMD EPYC), summing to 10 s.", "B3LYP single point (4 atoms, 6×6×6 k-mesh): 4 s on 16 vCPUs (AMD EPYC).", "B3LYP single point with band energies (4 atoms, 6×6×6 k-mesh, bands at 1 k-point): 19 s on 16 vCPUs (AMD EPYC).", "Together these used 11 vCPU-minutes."]}}